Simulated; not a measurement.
{"formula": "Ru2PdAl3", "space_group": "P4/mmm", "property": "Bader charges", "method": {"name": "r²SCAN, with Bader's analysis of the density", "program": "our DFT code", "known_error": "In our tests on over 100 crystals, our DFT code's and VASP's mean charges of an element differed by 0.01 e in the median, and by about 0.3 e at most, in perchlorates, where our DFT code's match a calculation with all the electrons."}, "notes": ["A Bader charge is not an oxidation state: in a salt it's usually smaller, and in an alloy it also counts how the atoms share the space.", "Our own script averages the atoms' charges, and gives any maximum of the density on a bond between two like atoms of a non-metal or metalloid to those atoms.", "Electrons between the atoms, as in an electride, count as an atom's unless the density has a maximum there."], "structure": {"cell": {"a": 3.017, "c": 8.922}, "sites": [["Ru", "2g", 0, 0, 0.3323], ["Pd", "1a", 0, 0, 0], ["Al", "1d", 0.5, 0.5, 0.5], ["Al", "2h", 0.5, 0.5, 0.1813]], "relaxed_in": "r²SCAN", "starting_structure": "a calculated one from the Open Quantum Materials Database"}, "values": {"mean_charges_e": {"Ru": -2.31, "Pd": -1.44, "Al": 2.02}, "mean_basin_volumes_Å3": {"Ru": 22.3, "Pd": 20.6, "Al": 5.3}}, "ground_state": {"method": "r²SCAN", "program": "our DFT code", "energy_above_hull_meV_per_atom": 37, "magnetic_order": "none"}, "notes_on_the_results": {"notes": ["The remaining notes are on the crystal's structure and ground state.", "The crystal lies 37 meV per atom above another structure of this formula, one built by analogy with a form of LiRu₂Al₃, in space group Cmmm."]}, "run_times": {"this_property": ["Our DFT code, r²SCAN single point with Bader charges (6 atoms, 1,024 k-points): 14 s on 4 vCPUs (AMD EPYC)."]}}